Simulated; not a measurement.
{"formula": "Ca3Ni2Al7", "space_group": "R-3m", "property": "Bader charges", "method": {"name": "r²SCAN, with Bader's analysis of the density", "program": "our DFT code", "known_error": "In our tests on over 100 crystals, our DFT code's and VASP's mean charges of an element differed by 0.01 e in the median, and by about 0.3 e at most, in perchlorates, where our DFT code's match a calculation with all the electrons."}, "notes": ["Sites are numbered by element in the order of the structure's list, and are given only where an element's atoms differ by 0.05 e or more.", "A Bader charge is not an oxidation state: in a salt it's usually smaller, and in an alloy it also counts how the atoms share the space.", "Our own script averages the atoms' charges, and gives any maximum of the density on a bond between two like atoms of a non-metal or metalloid to those atoms.", "Electrons between the atoms, as in an electride, count as an atom's unless the density has a maximum there."], "values": {"mean_charges_e": {"Ca": 1.3, "Ni": -2.65, "Al": 0.2}, "charges_of_unlike_sites_e": {"Ca1": 1.37, "Ca2": 1.26, "Al1": -0.65, "Al2": 0.34}, "mean_basin_volumes_Å3": {"Ca": 14.2, "Ni": 25.7, "Al": 18.5}}, "structure": {"cell": {"a": 5.53, "c": 25.339}, "sites": [["Ca", "3a", 0, 0, 0], ["Ca", "6c", 0, 0, 0.1452], ["Ni", "6c", 0, 0, 0.3349], ["Al", "3b", 0, 0, 0.5], ["Al", "18h", 0.1654, 0.8346, 0.2598]], "relaxed_in": "r²SCAN", "starting_structure": "a calculated one from the Alexandria database"}, "ground_state": {"method": "r²SCAN", "program": "our DFT code", "energy_above_hull_meV_per_atom": 38, "magnetic_order": "none"}, "run_times": {"this_property": ["Our DFT code, r²SCAN single point with Bader charges (12 atoms, 500 k-points): 26 s on 4 vCPUs (AMD EPYC)."]}}